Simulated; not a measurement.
{"formula": "BaMgF4", "space_group": "Cmc2_1", "property": "relaxed structure and ground state", "method": {"name": "r²SCAN+rVV10", "program": "dft", "in_general": "The crystal is relaxed with density functional theory in a plane-wave PAW code, using r²SCAN+rVV10, with spin. That is r²SCAN, a meta-GGA functional, with the nonlocal rVV10 term for dispersion forces. DFT starts from a learned potential's guess (PET-MAD or PET-OMat) where that lies near the starting structure, and from the starting structure too where the guess goes far. A few collinear magnetic orders are tried wherever a moment survives, and the relaxation keeps the starting symmetry unless such an order lowers it. All this is at 0 K, for perfectly ordered crystals, without zero-point energy, spin–orbit coupling or a Hubbard U."}, "values": {"volume_Å3_per_atom": 14.18, "density_g_per_cm3": 4.64, "formation_energy_eV_per_atom": -4.061, "cohesive_energy_eV_per_atom": 5.33, "band_gap_eV": 8.04, "least_direct_gap_eV": 8.04, "magnetic_order": "none"}, "structure": {"cell": {"a": 4.119, "b": 14.309, "c": 5.776}, "sites": [["Ba", "4a", 0, 0.1462, 0], ["Mg", "4a", 0, 0.4126, 0.0328], ["F", "4a", 0, 0.0795, 0.5387], ["F", "4a", 0, 0.3033, 0.2354], ["F", "4a", 0, 0.3299, 0.7697], ["F", "4a", 0, 0.477, 0.3384]], "relaxed_in": "r²SCAN+rVV10", "starting_structure": "a measured one from the Crystallography Open Database", "before_relaxation": {"space_group": "Cmc2_1", "cell": {"a": 4.127, "b": 14.515, "c": 5.82}, "sites": [["Ba", "4a", 0, 0.1483, 0], ["Mg", "4a", 0, 0.4145, 0.0342], ["F", "4a", 0, 0.0789, 0.5434], ["F", "4a", 0, 0.3045, 0.2297], ["F", "4a", 0, 0.3347, 0.7692], ["F", "4a", 0, 0.4755, 0.345]]}}, "measured": ["Measured at 250 K: a = 4.127 Å, b = 14.515 Å and c = 5.820 Å (Posse et al., Acta Crystallographica B, 2009; COD 2104451). The relaxed volume is 2.4% smaller. In the measured cell, the relaxed fractional coordinates put every atom within 0.07 Å of its measured place."], "notes_on_the_results": {"notes": ["Relaxed BaMgF₄: space group Cmc2_1, 12 atoms in the primitive cell, 14.18 Å³ per atom, 4.64 g/cm³", "Neighbours: Ba has 11 F at 2.60 to 3.26 Å [2 more F at 3.73 Å]. Mg has 6 F at 1.93 to 2.06 Å [MgF₆ octahedron, angles 81 to 98°]. F1 has 2 Mg at 2.06 Å (173° apart) and 3 Ba (1 at 2.83, 1 at 3.24 and 1 at 3.26 Å). F2 has 1 Mg at 1.95 Å and 3 Ba (1 at 2.63 and 2 at 2.66 Å). F3 has 1 Mg at 1.93 Å and 3 Ba (2 at 2.60 and 1 at 2.95 Å). F4 has 2 Mg at 1.94 and 1.99 Å (153° apart) and 2 Ba at 2.87 Å. The shortest Ba–Mg distance is 3.50 Å and Mg–Mg 3.82 Å.", "Formation energy: −4.061 eV per atom, from bcc Ba (space group Im-3m), hcp Mg (space group P6_3/mmc) and F₂ molecules.", "Magnetism: no moments survive from a start with parallel spins.", "Band gap (r²SCAN+rVV10): 8.04 eV, direct, at Γ. The valence bands are as high at a point near k = (0.5, 0.08, 0.42), to within 0.01 eV. Here k is in the reciprocal axes of the conventional cell."]}, "run_times": {"this_calculation": ["r²SCAN+rVV10 single point, 2 runs (12 atoms): 8 s (48 k-points, spin-polarised) and 10 s (216 k-points) on 4 vCPUs (AMD EPYC).", "r²SCAN+rVV10 relaxation (12 atoms, 48 k-points, 7 steps): 10 s on 4 vCPUs (AMD EPYC).", "r²SCAN+rVV10 single point with band energies (12 atoms, 48 k-points, bands at 83 k-points): 9 s on 16 vCPUs (AMD EPYC).", "r²SCAN+rVV10 single point with band energies (12 atoms, 48 k-points, bands at 30 k-points): 8 s on 4 vCPUs (AMD EPYC).", "Together these used 4.8 vCPU-minutes."]}}